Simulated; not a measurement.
{"material": "amorphous Ga₀.₉Sr₀.₁O₁.₄₅ on 4H-SiC", "family": "amorphous insulators on GaN and silicon carbide", "design": {"channel": "4H-SiC", "host": "Ga", "guest": "Sr", "share": 0.1, "nitrogen": 0}, "what": "one periodic stack of amorphous Ga₀.₉Sr₀.₁O₁.₄₅ and 4H-SiC(0001), with two interfaces", "formula": "Ga42Sr5C120H24O80Si120", "method": "Quenched from the melt with the learned potential PET-MAD, and partly relaxed in r²SCAN with the channel's inner planes held. The barriers use this stack's line-up, HSE06 edges for the channel, and dielectric-dependent PBE0 edges for the vibrating glass. The channel is two mirrored halves, whose backs are capped with hydrogen and face each other across a gap.", "check_against_measurements": {"summary": "Barriers for holes were compared with 18 photoemission values from three groups, mostly of simple oxides on GaN. A change of insulator within one group's values was 0.63 eV off, against 1.03 eV for predicting no change, but among the metal oxides alone it was hardly better than predicting no change. Barriers for electrons failed the same check (1.6 eV off, no better than no change), and oxynitrides, the interface's own dipole and the other properties are unchecked.", "properties": {"barrier for holes": {"bar": "missed, with an error in a change of 0.63 eV, where 0.5 was allowed and predicting no change gives 1.03", "least_change_taken_as_resolved": "0.65 eV"}}, "failed": {"barrier for electrons": "an error in a change of 1.63 eV, against a bar of 0.50 and 1.60 for predicting no change"}}, "known_limit": "Against 12 measured cases on GaN and SiC, ten of this method's conduction edges were within about 0.8 eV, as often high as low. MgO's was about 3 eV too low, and that of an oxide of Al and Ti 1.5 eV too high. So a change in the barrier for electrons between insulators was no better than predicting none.", "caveats": ["By our own rule, a cell is partly crystallised if its cations' strongest Bragg peak is over half a perfect crystal's. Glassy ones have 0.15 to 0.4 of it, and some lie between.", "The hybrid's gaps of these glasses can miss those of real films by about 2 eV either way. Silica's is 9.9 eV against a measured 8.9 (Afanas'ev and Stesmans, 2000), and MgO's barriers on GaN are 2.3 eV for holes and 0.1 for electrons, against a measured 1.2 and 2.8 (Supardan and colleagues, 2019)."], "quench_ps": 13.8, "partly_crystallised": false, "strongest_bragg_peak_of_the_cations": 0.211, "barriers_ev": {"electrons": -1.146, "holes": 2.894}, "r2scan_gap_at_one_k_point_ev": 1.481, "largest_force_left_ev_angstrom": 0.096, "structure_from_learned_potential": {"lattice_angstrom": [[9.228, 5.328, 0.0], [-9.228, 5.328, 0.0], [0.0, 0.0, 46.654]], "sites_fractional": [["Si", 0.9996, 0.501, 0.5863], ["Si", 0.1702, 0.8356, 0.5889], ["Si", 0.9965, 0.003, 0.5895], ["Si", 0.1636, 0.335, 0.5879], ["Si", 0.334, 0.6675, 0.5864], ["Si", 0.3317, 0.169, 0.5894], ["Si", 0.5036, 0.5039, 0.5881], ["Si", 0.667, 0.8329, 0.586], ["Si", 0.5011, 0.0013, 0.5879], ["Si", 0.6646, 0.331, 0.586], ["Si", 0.8357, 0.666, 0.5858], ["Si", 0.8335, 0.167, 0.5858], ["C", 0.1663, 0.6676, 0.5738], ["C", 0.335, 0.0028, 0.5748], ["C", 0.1646, 0.1674, 0.5751], ["C", 0.3345, 0.5, 0.5744], ["C", 0.5005, 0.8351, 0.5736], ["C", 0.4989, 0.3347, 0.5745], ["C", 0.6688, 0.6673, 0.5733], ["C", 0.8323, 0.0005, 0.5733], ["C", 0.6655, 0.1651, 0.5736], ["C", 0.8327, 0.4988, 0.573], ["C", 0.0026, 0.8367, 0.5755], ["C", 0.9987, 0.3343, 0.5731], ["Si", 0.1665, 0.667, 0.5335], ["Si", 0.3335, 0.0006, 0.5341], ["Si", 0.1663, 0.1666, 0.5343], ["Si", 0.3335, 0.4996, 0.5338], ["Si", 0.5, 0.834, 0.5333], ["Si", 0.4991, 0.3335, 0.5338], ["Si", 0.6667, 0.6664, 0.5331], ["Si", 0.8335, 0.0001, 0.5332], ["Si", 0.666, 0.1658, 0.5332], ["Si", 0.8332, 0.4998, 0.5329], ["Si", 0.001, 0.8346, 0.5342], ["Si", 1.0, 0.3335, 0.5331], ["C", 0.1667, 0.5, 0.52], ["C", 0.3333, 0.8333, 0.52], ["C", 0.1667, 1.0, 0.52], ["C", 0.3333, 0.3333, 0.52], ["C", 0.5, 0.6667, 0.52], ["C", 0.5, 0.1667, 0.52], ["C", 0.6667, 0.5, 0.52], ["C", 0.8333, 0.8333, 0.52], ["C", 0.6667, 1.0, 0.52], ["C", 0.8333, 0.3333, 0.52], ["C", 0.0, 0.6667, 0.52], ["C", 0.0, 0.1667, 0.52], ["Si", 0.1667, 0.5, 0.4795], ["Si", 0.3333, 0.8333, 0.4795], ["Si", 0.1667, 1.0, 0.4795], ["Si", 0.3333, 0.3333, 0.4795], ["Si", 0.5, 0.6667, 0.4795], ["Si", 0.5, 0.1667, 0.4795], ["Si", 0.6667, 0.5, 0.4795], ["Si", 0.8333, 0.8333, 0.4795], ["Si", 0.6667, 1.0, 0.4795], ["Si", 0.8333, 0.3333, 0.4795], ["Si", 0.0, 0.6667, 0.4795], ["Si", 0.0, 0.1667, 0.4795], ["C", 0.1667, 0.6667, 0.4659], ["C", 0.3333, 0.0, 0.4659], ["C", 0.1667, 0.1667, 0.4659], ["C", 0.3333, 0.5, 0.4659], ["C", 0.5, 0.8333, 0.4659], ["C", 0.5, 0.3333, 0.4659], ["C", 0.6667, 0.6667, 0.4659], ["C", 0.8333, 0.0, 0.4659], ["C", 0.6667, 0.1667, 0.4659], ["C", 0.8333, 0.5, 0.4659], ["C", 0.0, 0.8333, 0.4659], ["C", 0.0, 0.3333, 0.4659], ["Si", 0.1667, 0.6667, 0.4255], ["Si", 0.3333, 0.0, 0.4255], ["Si", 0.1667, 0.1667, 0.4255], ["Si", 0.3333, 0.5, 0.4255], ["Si", 0.5, 0.8333, 0.4255], ["Si", 0.5, 0.3333, 0.4255], ["Si", 0.6667, 0.6667, 0.4255], ["Si", 0.8333, 0.0, 0.4255], ["Si", 0.6667, 0.1667, 0.4255], ["Si", 0.8333, 0.5, 0.4255], ["Si", 0.0, 0.8333, 0.4255], ["Si", 0.0, 0.3333, 0.4255], ["C", 1.0, 0.5, 0.4121], ["C", 0.1667, 0.8333, 0.4121], ["C", 0.0, 0.0, 0.4121], ["C", 0.1667, 0.3333, 0.4121], ["C", 0.3333, 0.6667, 0.4121], ["C", 0.3333, 0.1667, 0.4121], ["C", 0.5, 0.5, 0.4121], ["C", 0.6667, 0.8333, 0.4121], ["C", 0.5, 1.0, 0.4121], ["C", 0.6667, 0.3333, 0.4121], ["C", 0.8333, 0.6667, 0.4121], ["C", 0.8333, 0.1667, 0.4121], ["Si", 1.0, 0.5, 0.3715], ["Si", 0.1667, 0.8333, 0.3715], ["Si", 0.0, 0.0, 0.3715], ["Si", 0.1667, 0.3333, 0.3715], ["Si", 0.3333, 0.6667, 0.3715], ["Si", 0.3333, 0.1667, 0.3715], ["Si", 0.5, 0.5, 0.3715], ["Si", 0.6667, 0.8333, 0.3715], ["Si", 0.5, 1.0, 0.3715], ["Si", 0.6667, 0.3333, 0.3715], ["Si", 0.8333, 0.6667, 0.3715], ["Si", 0.8333, 0.1667, 0.3715], ["C", 0.1667, 0.6667, 0.358], ["C", 0.3333, 0.0, 0.358], ["C", 0.1667, 0.1667, 0.358], ["C", 0.3333, 0.5, 0.358], ["C", 0.5, 0.8333, 0.358], ["C", 0.5, 0.3333, 0.358], ["C", 0.6667, 0.6667, 0.358], ["C", 0.8333, 0.0, 0.358], ["C", 0.6667, 0.1667, 0.358], ["C", 0.8333, 0.5, 0.358], ["C", 0.0, 0.8333, 0.358], ["C", 0.0, 0.3333, 0.358], ["H", 0.1667, 0.6667, 0.3351], ["H", 0.3333, 0.0, 0.3351], ["H", 0.1667, 0.1667, 0.3351], ["H", 0.3333, 0.5, 0.3351], ["H", 0.5, 0.8333, 0.3351], ["H", 0.5, 0.3333, 0.3351], ["H", 0.6667, 0.6667, 0.3351], ["H", 0.8333, 0.0, 0.3351], ["H", 0.6667, 0.1667, 0.3351], ["H", 0.8333, 0.5, 0.3351], ["H", 0.0, 0.8333, 0.3351], ["H", 0.0, 0.3333, 0.3351], ["Si", 0.0014, 0.503, 0.9992], ["Si", 0.1701, 0.8342, 0.9989], ["Si", 0.0029, 0.0025, 0.9986], ["Si", 0.1686, 0.3338, 0.9994], ["Si", 0.3355, 0.6692, 0.0007], ["Si", 0.3373, 0.1678, 0.9987], ["Si", 0.4987, 0.504, 0.0012], ["Si", 0.668, 0.8352, 0.9999], ["Si", 0.5008, 0.0009, 0.9999], ["Si", 0.6666, 0.3343, 0.001], ["Si", 0.8303, 0.6632, 0.999], ["Si", 0.8368, 0.1667, 0.9983], ["C", 0.1676, 0.6678, 0.0134], ["C", 0.3343, 0.0013, 0.0132], ["C", 0.1701, 0.1679, 0.0129], ["C", 0.332, 0.5008, 0.014], ["C", 0.5021, 0.8354, 0.0138], ["C", 0.4994, 0.3356, 0.0135], ["C", 0.668, 0.6682, 0.0134], ["C", 0.8354, 0.0006, 0.0132], ["C", 0.669, 0.1669, 0.0129], ["C", 0.835, 0.501, 0.0135], ["C", 1.0, 0.8322, 0.0116], ["C", 0.0019, 0.3355, 0.0125], ["Si", 0.1668, 0.6669, 0.0538], ["Si", 0.3332, 0.0002, 0.0536], ["Si", 0.1673, 0.1668, 0.0534], ["Si", 0.3326, 0.4997, 0.0541], ["Si", 0.5005, 0.834, 0.054], ["Si", 0.4993, 0.3334, 0.0539], ["Si", 0.6673, 0.6671, 0.0539], ["Si", 0.8339, 0.0003, 0.0535], ["Si", 0.6673, 0.1663, 0.0535], ["Si", 0.834, 0.5005, 0.0538], ["Si", 0.9999, 0.8331, 0.053], ["Si", 0.0002, 0.3336, 0.0533], ["C", 0.1667, 0.5, 0.0673], ["C", 0.3333, 0.8333, 0.0673], ["C", 0.1667, 1.0, 0.0673], ["C", 0.3333, 0.3333, 0.0673], ["C", 0.5, 0.6667, 0.0673], ["C", 0.5, 0.1667, 0.0673], ["C", 0.6667, 0.5, 0.0673], ["C", 0.8333, 0.8333, 0.0673], ["C", 0.6667, 1.0, 0.0673], ["C", 0.8333, 0.3333, 0.0673], ["C", 0.0, 0.6667, 0.0673], ["C", 0.0, 0.1667, 0.0673], ["Si", 0.1667, 0.5, 0.1079], ["Si", 0.3333, 0.8333, 0.1079], ["Si", 0.1667, 1.0, 0.1079], ["Si", 0.3333, 0.3333, 0.1079], ["Si", 0.5, 0.6667, 0.1079], ["Si", 0.5, 0.1667, 0.1079], ["Si", 0.6667, 0.5, 0.1079], ["Si", 0.8333, 0.8333, 0.1079], ["Si", 0.6667, 1.0, 0.1079], ["Si", 0.8333, 0.3333, 0.1079], ["Si", 0.0, 0.6667, 0.1079], ["Si", 0.0, 0.1667, 0.1079], ["C", 0.1667, 0.6667, 0.1215], ["C", 0.3333, 0.0, 0.1215], ["C", 0.1667, 0.1667, 0.1215], ["C", 0.3333, 0.5, 0.1215], ["C", 0.5, 0.8333, 0.1215], ["C", 0.5, 0.3333, 0.1215], ["C", 0.6667, 0.6667, 0.1215], ["C", 0.8333, 0.0, 0.1215], ["C", 0.6667, 0.1667, 0.1215], ["C", 0.8333, 0.5, 0.1215], ["C", 0.0, 0.8333, 0.1215], ["C", 0.0, 0.3333, 0.1215], ["Si", 0.1667, 0.6667, 0.1619], ["Si", 0.3333, 0.0, 0.1619], ["Si", 0.1667, 0.1667, 0.1619], ["Si", 0.3333, 0.5, 0.1619], ["Si", 0.5, 0.8333, 0.1619], ["Si", 0.5, 0.3333, 0.1619], ["Si", 0.6667, 0.6667, 0.1619], ["Si", 0.8333, 0.0, 0.1619], ["Si", 0.6667, 0.1667, 0.1619], ["Si", 0.8333, 0.5, 0.1619], ["Si", 0.0, 0.8333, 0.1619], ["Si", 0.0, 0.3333, 0.1619], ["C", 1.0, 0.5, 0.1753], ["C", 0.1667, 0.8333, 0.1753], ["C", 0.0, 0.0, 0.1753], ["C", 0.1667, 0.3333, 0.1753], ["C", 0.3333, 0.6667, 0.1753], ["C", 0.3333, 0.1667, 0.1753], ["C", 0.5, 0.5, 0.1753], ["C", 0.6667, 0.8333, 0.1753], ["C", 0.5, 1.0, 0.1753], ["C", 0.6667, 0.3333, 0.1753], ["C", 0.8333, 0.6667, 0.1753], ["C", 0.8333, 0.1667, 0.1753], ["Si", 1.0, 0.5, 0.2159], ["Si", 0.1667, 0.8333, 0.2159], ["Si", 0.0, 0.0, 0.2159], ["Si", 0.1667, 0.3333, 0.2159], ["Si", 0.3333, 0.6667, 0.2159], ["Si", 0.3333, 0.1667, 0.2159], ["Si", 0.5, 0.5, 0.2159], ["Si", 0.6667, 0.8333, 0.2159], ["Si", 0.5, 1.0, 0.2159], ["Si", 0.6667, 0.3333, 0.2159], ["Si", 0.8333, 0.6667, 0.2159], ["Si", 0.8333, 0.1667, 0.2159], ["C", 0.1667, 0.6667, 0.2294], ["C", 0.3333, 0.0, 0.2294], ["C", 0.1667, 0.1667, 0.2294], ["C", 0.3333, 0.5, 0.2294], ["C", 0.5, 0.8333, 0.2294], ["C", 0.5, 0.3333, 0.2294], ["C", 0.6667, 0.6667, 0.2294], ["C", 0.8333, 0.0, 0.2294], ["C", 0.6667, 0.1667, 0.2294], ["C", 0.8333, 0.5, 0.2294], ["C", 0.0, 0.8333, 0.2294], ["C", 0.0, 0.3333, 0.2294], ["H", 0.1667, 0.6667, 0.2523], ["H", 0.3333, 0.0, 0.2523], ["H", 0.1667, 0.1667, 0.2523], ["H", 0.3333, 0.5, 0.2523], ["H", 0.5, 0.8333, 0.2523], ["H", 0.5, 0.3333, 0.2523], ["H", 0.6667, 0.6667, 0.2523], ["H", 0.8333, 0.0, 0.2523], ["H", 0.6667, 0.1667, 0.2523], ["H", 0.8333, 0.5, 0.2523], ["H", 0.0, 0.8333, 0.2523], ["H", 0.0, 0.3333, 0.2523], ["O", 0.1549, 0.4402, 0.8582], ["O", 0.8597, 0.4915, 0.7611], ["O", 0.7115, 0.5265, 0.6688], ["O", 0.3403, 0.6776, 0.621], ["Ga", 0.3347, 0.8262, 0.6409], ["O", 0.5893, 0.5049, 0.7805], ["O", 0.2536, 0.5286, 0.9167], ["O", 0.071, 0.5614, 0.7147], ["Ga", 0.7664, 0.1195, 0.8459], ["O", 0.3311, 0.1771, 0.6236], ["O", 0.0123, 0.0141, 0.9641], ["O", 0.3449, 0.6494, 0.7368], ["O", 0.6562, 0.8249, 0.9648], ["Sr", 0.6695, 0.456, 0.8741], ["Ga", 0.7329, 0.9198, 0.9003], ["Ga", 0.3028, 0.0918, 0.8314], ["Ga", 0.5436, 0.7787, 0.7378], ["Ga", 0.8146, 0.976, 0.6442], ["Ga", 0.7444, 0.065, 0.7087], ["Ga", 0.1931, 0.6567, 0.9406], ["Ga", 0.6543, 0.1649, 0.6493], ["O", 0.1688, 0.0213, 0.6776], ["Ga", 0.1264, 0.9369, 0.711], ["O", 0.0869, 0.719, 0.7735], ["Ga", 0.3307, 0.1664, 0.6623], ["O", 0.3807, 0.9515, 0.7778], ["O", 0.3931, 0.343, 0.6822], ["O", 0.9596, 0.2547, 0.9117], ["Sr", 0.2532, 0.7043, 0.8763], ["O", 0.9412, 0.7616, 0.7166], ["Ga", 0.9103, 0.963, 0.8434], ["O", 0.2148, 0.2635, 0.9129], ["O", 0.4935, 0.9943, 0.9645], ["Ga", 0.7907, 0.7889, 0.7059], ["O", 0.1729, 0.3312, 0.964], ["Ga", 0.9842, 0.3335, 0.6433], ["O", 0.1832, 0.8324, 0.9637], ["O", 0.8405, 0.2496, 0.7271], ["O", 0.5206, 0.4496, 0.9192], ["Ga", 0.0255, 0.369, 0.7113], ["O", 0.586, 0.7473, 0.9146], ["O", 0.3365, 0.7499, 0.6753], ["Ga", 0.9719, 0.5569, 0.7982], ["O", 0.0871, 0.356, 0.6761], ["O", 0.3577, 0.167, 0.9633], ["Ga", 0.3351, 0.4314, 0.938], ["O", 0.747, 0.3797, 0.9166], ["O", 0.1475, 0.3473, 0.6222], ["O", 0.6612, 0.0304, 0.9152], ["O", 0.5756, 0.781, 0.7771], ["O", 0.8588, 0.6171, 0.8191], ["O", 0.442, 0.1507, 0.9126], ["Ga", 0.2779, 0.147, 0.8963], ["Ga", 0.8439, 0.2606, 0.7686], ["O", 0.9829, 0.8589, 0.8614], ["Ga", 0.5404, 0.3021, 0.9383], ["O", 0.5054, 0.9998, 0.6243], ["O", 0.8262, 0.3366, 0.6641], ["O", 0.6679, 0.0448, 0.8122], ["Ga", 0.2021, 0.9277, 0.7717], ["Ga", 0.9891, 0.1458, 0.942], ["O", 0.5624, 0.5391, 0.8356], ["O", 0.8501, 0.1648, 0.9639], ["O", 0.7289, 0.0527, 0.6691], ["O", 0.0083, 0.5245, 0.9637], ["Ga", 0.3261, 0.9816, 0.939], ["Ga", 0.134, 0.3654, 0.8939], ["O", 0.9605, 0.1532, 0.834], ["O", 0.9857, 0.4933, 0.622], ["Ga", 0.0391, 0.7843, 0.8309], ["O", 0.2748, 0.1927, 0.859], ["Ga", 0.517, 0.0884, 0.8016], ["O", 0.8308, 0.6461, 0.6212], ["Ga", 0.4305, 0.4032, 0.8103], ["Ga", 0.7034, 0.6452, 0.8088], ["O", 0.1182, 0.2968, 0.7348], ["Ga", 0.7736, 0.2266, 0.907], ["Ga", 0.6877, 0.6586, 0.6426], ["O", 0.0552, 0.6398, 0.913], ["O", 0.2149, 0.8468, 0.7275], ["Ga", 0.6553, 0.6476, 0.9382], ["O", 0.6095, 0.6719, 0.719], ["O", 0.2705, 0.4191, 0.8017], ["O", 0.5176, 0.1828, 0.6719], ["O", 0.492, 0.5193, 0.9659], ["O", 0.1759, 0.9562, 0.9095], ["O", 0.8145, 0.6702, 0.9104], ["O", 0.9205, 0.9841, 0.9107], ["Ga", 0.5256, 0.862, 0.9411], ["O", 0.7434, 0.9441, 0.861], ["O", 0.1862, 0.8364, 0.6237], ["Ga", 0.7306, 0.9423, 0.7905], ["O", 0.809, 0.6445, 0.9632], ["O", 0.5186, 0.5243, 0.6233], ["O", 0.6654, 0.2414, 0.7797], ["O", 0.779, 0.8134, 0.6674], ["O", 0.8791, 0.1008, 0.7719], ["O", 0.1234, 0.671, 0.8284], ["Ga", 0.9802, 0.8488, 0.905], ["Ga", 0.01, 0.1061, 0.7441], ["O", 0.669, 0.3433, 0.9667], ["O", 0.5722, 0.3618, 0.7278], ["Sr", 0.3823, 0.4262, 0.7355], ["O", 0.977, 0.0078, 0.6239], ["O", 0.8703, 0.9879, 0.7168], ["O", 0.8334, 0.1661, 0.6216], ["O", 0.6689, 0.3218, 0.6209], ["O", 0.4238, 0.0206, 0.837], ["O", 0.7579, 0.2524, 0.8672], ["Sr", 0.32, 0.7019, 0.79], ["Ga", 0.8167, 0.4792, 0.6424], ["O", 0.1372, 0.9552, 0.8098], ["Ga", 0.6575, 0.3934, 0.7619], ["Ga", 0.2666, 0.7235, 0.7112], ["Ga", 0.8853, 0.5529, 0.9354], ["O", 0.3548, 0.8316, 0.9213], ["O", 0.5765, 0.9521, 0.726], ["Sr", 0.3294, 0.5082, 0.6576], ["Ga", 0.9944, 0.6471, 0.7377], ["Ga", 0.1025, 0.3446, 0.8237], ["O", 0.6719, 0.8247, 0.6211], ["Ga", 0.5766, 0.3644, 0.6891], ["O", 0.1307, 0.0251, 0.7474], ["O", 0.9821, 0.3864, 0.7976], ["O", 0.3409, 0.6746, 0.9656], ["O", 0.8136, 0.8485, 0.8103], ["O", 0.4109, 0.2258, 0.8027]]}, "structure_after_r2scan": {"lattice_angstrom": [[9.228, 5.328, 0.0], [-9.228, 5.328, 0.0], [0.0, 0.0, 46.654]], "sites_fractional": [["Si", 0.9995, 0.4992, 0.5865], ["Si", 0.1706, 0.834, 0.5893], ["Si", 0.9966, 0.0011, 0.5897], ["Si", 0.1627, 0.3328, 0.5878], ["Si", 0.3336, 0.6654, 0.5866], ["Si", 0.3315, 0.1675, 0.5894], ["Si", 0.5034, 0.502, 0.588], ["Si", 0.6665, 0.8309, 0.5861], ["Si", 0.5007, 0.9991, 0.5879], ["Si", 0.6645, 0.3296, 0.5862], ["Si", 0.8359, 0.6643, 0.5859], ["Si", 0.8324, 0.165, 0.586], ["C", 0.1662, 0.6661, 0.5741], ["C", 0.3348, 0.0014, 0.5751], ["C", 0.1646, 0.1658, 0.5752], ["C", 0.3339, 0.4982, 0.5746], ["C", 0.5003, 0.8331, 0.5739], ["C", 0.499, 0.3332, 0.5746], ["C", 0.6688, 0.6659, 0.5734], ["C", 0.832, 0.9989, 0.5736], ["C", 0.6652, 0.1637, 0.5737], ["C", 0.8327, 0.4974, 0.5732], ["C", 0.0027, 0.8351, 0.5758], ["C", 0.9979, 0.3325, 0.5734], ["Si", 0.1664, 0.6667, 0.5336], ["Si", 0.3335, 0.0003, 0.5341], ["Si", 0.1661, 0.1662, 0.5343], ["Si", 0.3334, 0.4992, 0.5338], ["Si", 0.5001, 0.8337, 0.5334], ["Si", 0.4992, 0.3332, 0.5338], ["Si", 0.6669, 0.6663, 0.5332], ["Si", 0.8334, 0.9998, 0.5333], ["Si", 0.6658, 0.1655, 0.5332], ["Si", 0.8332, 0.4995, 0.533], ["Si", 0.0011, 0.8343, 0.5342], ["Si", 0.9997, 0.3331, 0.5332], ["C", 0.1667, 0.5, 0.52], ["C", 0.3333, 0.8333, 0.52], ["C", 0.1667, 1.0, 0.52], ["C", 0.3333, 0.3333, 0.52], ["C", 0.5, 0.6667, 0.52], ["C", 0.5, 0.1667, 0.52], ["C", 0.6667, 0.5, 0.52], ["C", 0.8333, 0.8333, 0.52], ["C", 0.6667, 1.0, 0.52], ["C", 0.8333, 0.3333, 0.52], ["C", 0.0, 0.6667, 0.52], ["C", 0.0, 0.1667, 0.52], ["Si", 0.1667, 0.5, 0.4795], ["Si", 0.3333, 0.8333, 0.4795], ["Si", 0.1667, 1.0, 0.4795], ["Si", 0.3333, 0.3333, 0.4795], ["Si", 0.5, 0.6667, 0.4795], ["Si", 0.5, 0.1667, 0.4795], ["Si", 0.6667, 0.5, 0.4795], ["Si", 0.8333, 0.8333, 0.4795], ["Si", 0.6667, 1.0, 0.4795], ["Si", 0.8333, 0.3333, 0.4795], ["Si", 0.0, 0.6667, 0.4795], ["Si", 0.0, 0.1667, 0.4795], ["C", 0.1667, 0.6667, 0.4659], ["C", 0.3333, 0.0, 0.4659], ["C", 0.1667, 0.1667, 0.4659], ["C", 0.3333, 0.5, 0.4659], ["C", 0.5, 0.8333, 0.4659], ["C", 0.5, 0.3333, 0.4659], ["C", 0.6667, 0.6667, 0.4659], ["C", 0.8333, 0.0, 0.4659], ["C", 0.6667, 0.1667, 0.4659], ["C", 0.8333, 0.5, 0.4659], ["C", 0.0, 0.8333, 0.4659], ["C", 0.0, 0.3333, 0.4659], ["Si", 0.1667, 0.6667, 0.4255], ["Si", 0.3333, 0.0, 0.4255], ["Si", 0.1667, 0.1667, 0.4255], ["Si", 0.3333, 0.5, 0.4255], ["Si", 0.5, 0.8333, 0.4255], ["Si", 0.5, 0.3333, 0.4255], ["Si", 0.6667, 0.6667, 0.4255], ["Si", 0.8333, 0.0, 0.4255], ["Si", 0.6667, 0.1667, 0.4255], ["Si", 0.8333, 0.5, 0.4255], ["Si", 0.0, 0.8333, 0.4255], ["Si", 0.0, 0.3333, 0.4255], ["C", 1.0, 0.5, 0.4121], ["C", 0.1667, 0.8333, 0.4121], ["C", 0.0, 0.0, 0.4121], ["C", 0.1667, 0.3333, 0.4121], ["C", 0.3333, 0.6667, 0.4121], ["C", 0.3333, 0.1667, 0.4121], ["C", 0.5, 0.5, 0.4121], ["C", 0.6667, 0.8333, 0.4121], ["C", 0.5, 1.0, 0.4121], ["C", 0.6667, 0.3333, 0.4121], ["C", 0.8333, 0.6667, 0.4121], ["C", 0.8333, 0.1667, 0.4121], ["Si", 1.0, 0.5, 0.3715], ["Si", 0.1667, 0.8333, 0.3715], ["Si", 0.0, 0.0, 0.3715], ["Si", 0.1667, 0.3333, 0.3715], ["Si", 0.3333, 0.6667, 0.3715], ["Si", 0.3333, 0.1667, 0.3715], ["Si", 0.5, 0.5, 0.3715], ["Si", 0.6667, 0.8333, 0.3715], ["Si", 0.5, 1.0, 0.3715], ["Si", 0.6667, 0.3333, 0.3715], ["Si", 0.8333, 0.6667, 0.3715], ["Si", 0.8333, 0.1667, 0.3715], ["C", 0.1667, 0.6667, 0.358], ["C", 0.3333, 0.0, 0.358], ["C", 0.1667, 0.1667, 0.358], ["C", 0.3333, 0.5, 0.358], ["C", 0.5, 0.8333, 0.358], ["C", 0.5, 0.3333, 0.358], ["C", 0.6667, 0.6667, 0.358], ["C", 0.8333, 0.0, 0.358], ["C", 0.6667, 0.1667, 0.358], ["C", 0.8333, 0.5, 0.358], ["C", 0.0, 0.8333, 0.358], ["C", 0.0, 0.3333, 0.358], ["H", 0.1667, 0.6667, 0.3351], ["H", 0.3333, 0.0, 0.3351], ["H", 0.1667, 0.1667, 0.3351], ["H", 0.3333, 0.5, 0.3351], ["H", 0.5, 0.8333, 0.3351], ["H", 0.5, 0.3333, 0.3351], ["H", 0.6667, 0.6667, 0.3351], ["H", 0.8333, 0.0, 0.3351], ["H", 0.6667, 0.1667, 0.3351], ["H", 0.8333, 0.5, 0.3351], ["H", 0.0, 0.8333, 0.3351], ["H", 0.0, 0.3333, 0.3351], ["Si", 0.9996, 0.5017, 0.9997], ["Si", 0.1679, 0.8332, 0.9998], ["Si", 0.0014, 0.0017, 0.9991], ["Si", 0.1666, 0.3327, 0.9998], ["Si", 0.3337, 0.6681, 0.0009], ["Si", 0.3354, 0.1668, 0.9995], ["Si", 0.4967, 0.5033, 0.0015], ["Si", 0.6665, 0.8342, 0.0001], ["Si", 0.4989, 0.9999, 0.9999], ["Si", 0.6656, 0.3347, 0.0009], ["Si", 0.8287, 0.6632, 0.9997], ["Si", 0.8349, 0.1656, 0.9984], ["C", 0.1662, 0.6667, 0.0136], ["C", 0.3329, 0.0003, 0.0134], ["C", 0.1685, 0.167, 0.0131], ["C", 0.3302, 0.5, 0.014], ["C", 0.5005, 0.8346, 0.0137], ["C", 0.4985, 0.3353, 0.0135], ["C", 0.6663, 0.6676, 0.0136], ["C", 0.8339, 0.9998, 0.0132], ["C", 0.6672, 0.1667, 0.0125], ["C", 0.8336, 0.5003, 0.0135], ["C", 0.9987, 0.8318, 0.0119], ["C", 0.9999, 0.3343, 0.0125], ["Si", 0.1664, 0.6665, 0.0539], ["Si", 0.3331, 0.0, 0.0538], ["Si", 0.1672, 0.1667, 0.0536], ["Si", 0.3322, 0.4995, 0.0542], ["Si", 0.5002, 0.8339, 0.054], ["Si", 0.4992, 0.3334, 0.054], ["Si", 0.667, 0.667, 0.054], ["Si", 0.8334, 1.0, 0.0535], ["Si", 0.667, 0.1663, 0.0535], ["Si", 0.8337, 0.5002, 0.0539], ["Si", 0.9996, 0.833, 0.0533], ["Si", 0.9999, 0.3334, 0.0534], ["C", 0.1667, 0.5, 0.0673], ["C", 0.3333, 0.8333, 0.0673], ["C", 0.1667, 1.0, 0.0673], ["C", 0.3333, 0.3333, 0.0673], ["C", 0.5, 0.6667, 0.0673], ["C", 0.5, 0.1667, 0.0673], ["C", 0.6667, 0.5, 0.0673], ["C", 0.8333, 0.8333, 0.0673], ["C", 0.6667, 1.0, 0.0673], ["C", 0.8333, 0.3333, 0.0673], ["C", 0.0, 0.6667, 0.0673], ["C", 0.0, 0.1667, 0.0673], ["Si", 0.1667, 0.5, 0.1079], ["Si", 0.3333, 0.8333, 0.1079], ["Si", 0.1667, 1.0, 0.1079], ["Si", 0.3333, 0.3333, 0.1079], ["Si", 0.5, 0.6667, 0.1079], ["Si", 0.5, 0.1667, 0.1079], ["Si", 0.6667, 0.5, 0.1079], ["Si", 0.8333, 0.8333, 0.1079], ["Si", 0.6667, 1.0, 0.1079], ["Si", 0.8333, 0.3333, 0.1079], ["Si", 0.0, 0.6667, 0.1079], ["Si", 0.0, 0.1667, 0.1079], ["C", 0.1667, 0.6667, 0.1215], ["C", 0.3333, 0.0, 0.1215], ["C", 0.1667, 0.1667, 0.1215], ["C", 0.3333, 0.5, 0.1215], ["C", 0.5, 0.8333, 0.1215], ["C", 0.5, 0.3333, 0.1215], ["C", 0.6667, 0.6667, 0.1215], ["C", 0.8333, 0.0, 0.1215], ["C", 0.6667, 0.1667, 0.1215], ["C", 0.8333, 0.5, 0.1215], ["C", 0.0, 0.8333, 0.1215], ["C", 0.0, 0.3333, 0.1215], ["Si", 0.1667, 0.6667, 0.1619], ["Si", 0.3333, 0.0, 0.1619], ["Si", 0.1667, 0.1667, 0.1619], ["Si", 0.3333, 0.5, 0.1619], ["Si", 0.5, 0.8333, 0.1619], ["Si", 0.5, 0.3333, 0.1619], ["Si", 0.6667, 0.6667, 0.1619], ["Si", 0.8333, 0.0, 0.1619], ["Si", 0.6667, 0.1667, 0.1619], ["Si", 0.8333, 0.5, 0.1619], ["Si", 0.0, 0.8333, 0.1619], ["Si", 0.0, 0.3333, 0.1619], ["C", 1.0, 0.5, 0.1753], ["C", 0.1667, 0.8333, 0.1753], ["C", 0.0, 0.0, 0.1753], ["C", 0.1667, 0.3333, 0.1753], ["C", 0.3333, 0.6667, 0.1753], ["C", 0.3333, 0.1667, 0.1753], ["C", 0.5, 0.5, 0.1753], ["C", 0.6667, 0.8333, 0.1753], ["C", 0.5, 1.0, 0.1753], ["C", 0.6667, 0.3333, 0.1753], ["C", 0.8333, 0.6667, 0.1753], ["C", 0.8333, 0.1667, 0.1753], ["Si", 1.0, 0.5, 0.2159], ["Si", 0.1667, 0.8333, 0.2159], ["Si", 0.0, 0.0, 0.2159], ["Si", 0.1667, 0.3333, 0.2159], ["Si", 0.3333, 0.6667, 0.2159], ["Si", 0.3333, 0.1667, 0.2159], ["Si", 0.5, 0.5, 0.2159], ["Si", 0.6667, 0.8333, 0.2159], ["Si", 0.5, 1.0, 0.2159], ["Si", 0.6667, 0.3333, 0.2159], ["Si", 0.8333, 0.6667, 0.2159], ["Si", 0.8333, 0.1667, 0.2159], ["C", 0.1667, 0.6667, 0.2294], ["C", 0.3333, 0.0, 0.2294], ["C", 0.1667, 0.1667, 0.2294], ["C", 0.3333, 0.5, 0.2294], ["C", 0.5, 0.8333, 0.2294], ["C", 0.5, 0.3333, 0.2294], ["C", 0.6667, 0.6667, 0.2294], ["C", 0.8333, 0.0, 0.2294], ["C", 0.6667, 0.1667, 0.2294], ["C", 0.8333, 0.5, 0.2294], ["C", 0.0, 0.8333, 0.2294], ["C", 0.0, 0.3333, 0.2294], ["H", 0.1667, 0.6667, 0.2523], ["H", 0.3333, 0.0, 0.2523], ["H", 0.1667, 0.1667, 0.2523], ["H", 0.3333, 0.5, 0.2523], ["H", 0.5, 0.8333, 0.2523], ["H", 0.5, 0.3333, 0.2523], ["H", 0.6667, 0.6667, 0.2523], ["H", 0.8333, 0.0, 0.2523], ["H", 0.6667, 0.1667, 0.2523], ["H", 0.8333, 0.5, 0.2523], ["H", 0.0, 0.8333, 0.2523], ["H", 0.0, 0.3333, 0.2523], ["O", 0.1438, 0.4298, 0.8585], ["O", 0.8559, 0.4771, 0.7607], ["O", 0.7122, 0.5221, 0.6693], ["O", 0.3398, 0.6733, 0.6214], ["Ga", 0.3364, 0.822, 0.6411], ["O", 0.5795, 0.4822, 0.7801], ["O", 0.236, 0.5228, 0.9169], ["O", 0.0824, 0.5533, 0.7162], ["Ga", 0.762, 0.1043, 0.8478], ["O", 0.3312, 0.1778, 0.6237], ["O", 0.0113, 0.0111, 0.9644], ["O", 0.3571, 0.6429, 0.7375], ["O", 0.653, 0.8221, 0.9648], ["Sr", 0.6532, 0.446, 0.8764], ["Ga", 0.7268, 0.905, 0.9021], ["Ga", 0.2974, 0.0719, 0.8323], ["Ga", 0.5567, 0.7659, 0.7404], ["Ga", 0.815, 0.971, 0.6444], ["Ga", 0.7511, 0.0541, 0.7094], ["Ga", 0.183, 0.6624, 0.9422], ["Ga", 0.6584, 0.1605, 0.6487], ["O", 0.1766, 0.0136, 0.6781], ["Ga", 0.1385, 0.93, 0.7115], ["O", 0.0909, 0.7011, 0.7723], ["Ga", 0.3345, 0.1599, 0.6618], ["O", 0.3833, 0.9309, 0.7798], ["O", 0.3957, 0.3361, 0.6825], ["O", 0.9498, 0.2382, 0.9113], ["Sr", 0.2389, 0.6951, 0.8771], ["O", 0.953, 0.7526, 0.7162], ["Ga", 0.9073, 0.9489, 0.8468], ["O", 0.2094, 0.2604, 0.9128], ["O", 0.4887, 0.9911, 0.9644], ["Ga", 0.8017, 0.7805, 0.7056], ["O", 0.1696, 0.3291, 0.9643], ["Ga", 0.9845, 0.3297, 0.6435], ["O", 0.1803, 0.83, 0.9644], ["O", 0.8462, 0.2387, 0.728], ["O", 0.5076, 0.4404, 0.9199], ["Ga", 0.031, 0.3586, 0.7121], ["O", 0.571, 0.736, 0.9155], ["O", 0.3391, 0.746, 0.6759], ["Ga", 0.9691, 0.5435, 0.798], ["O", 0.0856, 0.3452, 0.6765], ["O", 0.3554, 0.1646, 0.9639], ["Ga", 0.3262, 0.4312, 0.9383], ["O", 0.7463, 0.3723, 0.9165], ["O", 0.1452, 0.3428, 0.6223], ["O", 0.6544, 0.0181, 0.9157], ["O", 0.5846, 0.7594, 0.7802], ["O", 0.8524, 0.6086, 0.8156], ["O", 0.4375, 0.1492, 0.9128], ["Ga", 0.2696, 0.1405, 0.8969], ["Ga", 0.8428, 0.2438, 0.7693], ["O", 0.9841, 0.8427, 0.8619], ["Ga", 0.5265, 0.2958, 0.9398], ["O", 0.5071, 0.9963, 0.6246], ["O", 0.827, 0.3333, 0.6645], ["O", 0.6686, 0.0324, 0.8133], ["Ga", 0.2079, 0.9104, 0.7712], ["Ga", 0.9813, 0.1359, 0.9423], ["O", 0.558, 0.5272, 0.8349], ["O", 0.8459, 0.1614, 0.9638], ["O", 0.7306, 0.0464, 0.6701], ["O", 0.004, 0.522, 0.9639], ["Ga", 0.3223, 0.9797, 0.9396], ["Ga", 0.1239, 0.3571, 0.8944], ["O", 0.9569, 0.1385, 0.8361], ["O", 0.9862, 0.4904, 0.6224], ["Ga", 0.0271, 0.7699, 0.8295], ["O", 0.2651, 0.1747, 0.8589], ["Ga", 0.5161, 0.0732, 0.8031], ["O", 0.8306, 0.6432, 0.6215], ["Ga", 0.4269, 0.3843, 0.8106], ["Ga", 0.6927, 0.6355, 0.8072], ["O", 0.1231, 0.2859, 0.7357], ["Ga", 0.7641, 0.214, 0.9078], ["Ga", 0.6876, 0.655, 0.6424], ["O", 0.0388, 0.6546, 0.9148], ["O", 0.2358, 0.8507, 0.7284], ["Ga", 0.6469, 0.6436, 0.9393], ["O", 0.6272, 0.6634, 0.7218], ["O", 0.266, 0.4009, 0.8034], ["O", 0.5196, 0.1752, 0.6716], ["O", 0.4871, 0.5185, 0.9662], ["O", 0.1713, 0.9547, 0.9114], ["O", 0.7937, 0.6585, 0.9108], ["O", 0.9148, 0.9645, 0.9111], ["Ga", 0.5145, 0.8522, 0.9417], ["O", 0.7382, 0.9291, 0.8627], ["O", 0.1884, 0.834, 0.6241], ["Ga", 0.7356, 0.9319, 0.7926], ["O", 0.8049, 0.643, 0.9639], ["O", 0.5186, 0.5208, 0.6235], ["O", 0.6642, 0.2255, 0.7802], ["O", 0.7772, 0.8068, 0.668], ["O", 0.8819, 0.0868, 0.7727], ["O", 0.1119, 0.6554, 0.8283], ["Ga", 0.9773, 0.8242, 0.9073], ["Ga", 0.0157, 0.0947, 0.745], ["O", 0.6677, 0.3484, 0.9663], ["O", 0.5711, 0.3427, 0.7275], ["Sr", 0.3876, 0.4144, 0.7347], ["O", 0.9774, 0.0051, 0.6243], ["O", 0.8803, 0.9795, 0.717], ["O", 0.8301, 0.1624, 0.6222], ["O", 0.6705, 0.32, 0.6213], ["O", 0.4203, 0.003, 0.8384], ["O", 0.7493, 0.2376, 0.8678], ["Sr", 0.3176, 0.6789, 0.7908], ["Ga", 0.8185, 0.4767, 0.6424], ["O", 0.1387, 0.9387, 0.8088], ["Ga", 0.6544, 0.3755, 0.7618], ["Ga", 0.2776, 0.7194, 0.7124], ["Ga", 0.869, 0.5397, 0.9376], ["O", 0.3446, 0.8266, 0.9215], ["O", 0.5953, 0.9434, 0.7305], ["Sr", 0.3277, 0.4985, 0.6566], ["Ga", 0.9906, 0.6281, 0.7376], ["Ga", 0.0969, 0.328, 0.8248], ["O", 0.6724, 0.8215, 0.6215], ["Ga", 0.5798, 0.3564, 0.6888], ["O", 0.1359, 0.0137, 0.748], ["O", 0.9802, 0.3725, 0.7975], ["O", 0.3361, 0.6733, 0.9655], ["O", 0.816, 0.8387, 0.8128], ["O", 0.4124, 0.2082, 0.8044]]}, "definitions": "The barrier for holes is the channel's valence edge less the insulator's, and that for electrons is the insulator's conduction edge less the channel's. By our own rule, the glass's valence edge passes over one filled level for every 20 anions, which in oxides usually puts it 0.2 to 0.7 eV under the highest, and with nitrogen can put it further. Its conduction edge passes over up to as many empty levels that are spread over fewer than ten atoms.", "run_times": ["r²SCAN and HSE06 on the channel's crystal (8 atoms): 8 s on 16 vCPUs (Intel Xeon).", "melt, quench and vibrations of the glass with PET-MAD, 6 runs (120 atoms): 3,302 to 3,759 s each on 4 vCPUs (AMD EPYC).", "r²SCAN relaxation of the glass in the DFT code, 6 runs (120 atoms): 122 to 417 s each on 16 vCPUs (AMD EPYC, Intel Xeon).", "levels of the glass in the DFT code, once with HSE06 and twice with dielectric-dependent PBE0, 6 runs (120 atoms): 398 to 7,417 s each on 16 vCPUs (AMD EPYC, Intel Xeon).", "melt and quench of the insulator on the channel with PET-MAD, 10 runs (295 atoms): 1,034 to 2,156 s each on 16 vCPUs (AMD EPYC, Intel Xeon).", "r²SCAN relaxation of the stack in the DFT code, 10 runs (391 atoms): 227 to 566 s each on 16 vCPUs (AMD EPYC, Intel Xeon)."]}